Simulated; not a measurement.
{"formula": "InP4N7", "space_group": "Pmn2_1", "property": "phonon spectrum", "method": {"name": "harmonic phonons by finite displacements in r²SCAN", "program": "The DFT code for the forces and phonopy 4.13 for the interpolation, with our own scripts for the force constants and sums", "known_error": "In our tests of r²SCAN on insulators without moments, the highest optical frequency at Γ, without any longitudinal shift, was typically 1.3% from the measured one (91 crystals) and the entropy at 298 K 1.2% (62), with nine in ten within about 6 and 4%, but one soft polar mode was 30% too low."}, "notes": ["The force constants are from frozen waves at 10 distinct wavevectors, on a superlattice that is at least 13 Å across.", "The LO–TO splitting is from Born charges and ε∞ found by perturbation theory with r²SCAN.", "The optical frequencies at Γ are without the shift of the longitudinal modes.", "The sums over the modes are given whether or not the crystal survives to each temperature, and leave out anharmonicity and thermal expansion.", "An instability between the calculated wavevectors could be missed, as could a weak one to a uniform strain.", "The Debye temperature is that of a Debye spectrum with the same mean frequency, and can lie far from the usual one, which rests on the sound waves.", "The dispersion's lines are in the reciprocal axes of the conventional cell, and run from Γ up to the wave that doubles the primitive cell. A point with * is interpolated, which is least sure for the lowest branches, and can make a real mode imaginary. At ζ = 0 the longitudinal modes have their shift for that direction.", "Wavevectors q are in the reciprocal axes of the conventional cell.", "The remaining notes are on the crystal's structure and ground state.", "The gap in r²SCAN is typically 20 to 30% too narrow, by our tests."], "structure": {"cell": {"a": 12.233, "b": 4.982, "c": 4.672}, "sites": [["In", "2a", 0, 0.1729, 0], ["P", "4b", 0.119, 0.673, 0.4816], ["P", "4b", 0.2477, 0.8212, 0.9547], ["N", "2a", 0, 0.7485, 0.3692], ["N", "4b", 0.1345, 0.7532, 0.8101], ["N", "4b", 0.1511, 0.3699, 0.4084], ["N", "4b", 0.2133, 0.8794, 0.3066]], "relaxed_in": "r²SCAN", "starting_structure": "a calculated one from the Alexandria database"}, "values": {"has_imaginary_modes": false, "highest_frequency_cm-1": 1358, "optical_frequencies_at_gamma_cm-1": [43, 48, 69, 77, 92, 97, 123, 125, 173, 198, 199, 222, 222, 249, 256, 284, 298, 322, 343, 372, 390, 395, 413, 418, 433, 439, 448, 449, 463, 468, 473, 476, 485, 493, 504, 508, 538, 555, 590, 634, 643, 711, 721, 731, 743, 763, 770, 792, 794, 826, 846, 858, 858, 866, 868, 882, 886, 886, 918, 1156, 1179, 1184, 1199, 1200, 1217, 1236, 1256, 1273, 1323], "highest_longitudinal_frequency_at_gamma_cm-1": 1358, "frequencies_at_zone_boundary_cm-1": {"q = (1/2, 0, 0)": [39, 39, 55, 55, 77, 77, 89, 89, 95, 95, 143, 143, 182, 182, 223, 223, 270, 270, 296, 296, 310, 310, 395, 395, 418, 418, 435, 435, 441, 441, 443, 443, 471, 471, 474, 474, 503, 503, 532, 532, 578, 578, 639, 639, 716, 716, 744, 744, 766, 766, 795, 795, 837, 837, 858, 858, 867, 867, 886, 886, 917, 917, 1182, 1182, 1199, 1199, 1225, 1225, 1255, 1255, 1319, 1319], "q = (0, 0, 1/2)": [48, 48, 74, 74, 78, 78, 151, 151, 168, 168, 185, 185, 208, 208, 228, 228, 236, 236, 333, 333, 340, 340, 366, 366, 368, 368, 401, 401, 414, 414, 455, 455, 475, 475, 492, 492, 532, 532, 549, 549, 570, 570, 572, 572, 706, 706, 724, 724, 790, 790, 816, 816, 833, 833, 858, 858, 890, 890, 918, 918, 947, 947, 1155, 1155, 1211, 1211, 1213, 1213, 1260, 1260, 1262, 1262], "q = (1/2, 0, 1/2)": [48, 48, 74, 74, 79, 79, 147, 147, 170, 170, 181, 181, 205, 205, 236, 236, 251, 251, 300, 300, 355, 355, 368, 368, 378, 378, 398, 398, 409, 409, 457, 457, 477, 477, 491, 491, 529, 529, 547, 547, 559, 559, 590, 590, 703, 703, 725, 725, 784, 784, 820, 820, 832, 832, 866, 866, 884, 884, 919, 919, 947, 947, 1156, 1156, 1208, 1208, 1217, 1217, 1255, 1255, 1266, 1266], "q = (0, 1/2, 1/2)": [50, 50, 70, 70, 78, 78, 136, 136, 180, 180, 225, 225, 253, 253, 269, 269, 297, 297, 330, 330, 338, 338, 376, 376, 403, 403, 415, 415, 418, 418, 431, 431, 443, 443, 474, 474, 498, 498, 511, 511, 608, 608, 623, 623, 660, 660, 690, 690, 791, 791, 820, 820, 842, 842, 850, 850, 866, 866, 948, 948, 952, 952, 1153, 1153, 1200, 1200, 1202, 1202, 1275, 1275, 1283, 1283], "q = (1/2, 1/2, 1/2)": [50, 50, 70, 70, 78, 78, 152, 152, 170, 170, 224, 224, 261, 261, 265, 265, 281, 281, 329, 329, 345, 345, 376, 376, 401, 401, 415, 415, 423, 423, 432, 432, 448, 448, 472, 472, 494, 494, 510, 510, 604, 604, 627, 627, 658, 658, 692, 692, 792, 792, 821, 821, 839, 839, 851, 851, 866, 866, 945, 945, 954, 954, 1153, 1153, 1198, 1198, 1205, 1205, 1275, 1275, 1283, 1283], "q = (0, 1/2, 0)": [55, 58, 67, 72, 77, 80, 139, 145, 152, 166, 170, 191, 199, 220, 242, 252, 265, 280, 316, 329, 333, 344, 363, 369, 372, 407, 408, 411, 417, 447, 451, 453, 469, 476, 478, 510, 520, 520, 521, 560, 567, 569, 581, 600, 685, 690, 698, 725, 775, 776, 810, 810, 814, 840, 851, 854, 900, 904, 909, 915, 927, 959, 1153, 1173, 1181, 1184, 1218, 1229, 1232, 1243, 1324, 1334], "q = (1/2, 1/2, 0)": [57, 57, 69, 69, 78, 78, 135, 135, 152, 152, 197, 197, 215, 215, 236, 236, 290, 290, 309, 309, 342, 342, 356, 356, 386, 386, 419, 419, 432, 432, 461, 461, 464, 464, 487, 487, 519, 519, 559, 559, 567, 567, 583, 583, 686, 686, 714, 714, 775, 775, 803, 803, 839, 839, 848, 848, 905, 905, 915, 915, 936, 936, 1168, 1168, 1182, 1182, 1224, 1224, 1236, 1236, 1329, 1329]}, "dispersion_cm-1": {"(ζ, 0, 0)": {"ζ = 0": [0, 0, 0, 43, 48, 69, 77, 92, 108, 125, 126, 173, 198, 199, 222, 225, 249, 256, 284, 298, 324, 343, 372, 390, 395, 413, 417, 438, 439, 448, 457, 463, 468, 473, 476, 485, 503, 504, 526, 538, 555, 590, 636, 643, 711, 721, 743, 744, 763, 770, 794, 799, 826, 846, 858, 858, 866, 868, 886, 886, 916, 918, 1179, 1184, 1198, 1200, 1217, 1236, 1251, 1256, 1315, 1323], "ζ = 1/4*": [30, 31, 42, 51, 54, 70, 79, 91, 107, 115, 121, 176, 183, 192, 221, 225, 258, 261, 290, 298, 317, 329, 382, 396, 399, 420, 422, 438, 438, 442, 454, 455, 469, 473, 475, 484, 492, 511, 526, 536, 564, 587, 637, 642, 713, 720, 743, 744, 764, 769, 794, 797, 830, 843, 858, 858, 866, 868, 886, 886, 917, 918, 1180, 1183, 1198, 1200, 1219, 1232, 1253, 1256, 1316, 1322], "ζ = 1/2": [39, 39, 55, 55, 77, 77, 89, 89, 95, 95, 143, 143, 182, 182, 223, 223, 270, 270, 296, 296, 310, 310, 395, 395, 418, 418, 435, 435, 441, 441, 443, 443, 471, 471, 474, 474, 503, 503, 532, 532, 578, 578, 639, 639, 716, 716, 744, 744, 766, 766, 795, 795, 837, 837, 858, 858, 867, 867, 886, 886, 917, 917, 1182, 1182, 1199, 1199, 1225, 1225, 1255, 1255, 1319, 1319]}, "(0, ζ, 0)": {"ζ = 0": [0, 0, 0, 43, 59, 77, 87, 92, 97, 123, 125, 173, 198, 202, 222, 225, 249, 256, 284, 298, 322, 343, 372, 390, 395, 413, 417, 433, 439, 448, 449, 463, 473, 476, 484, 493, 504, 508, 516, 550, 555, 590, 634, 658, 711, 721, 731, 743, 770, 778, 792, 794, 826, 847, 858, 858, 866, 882, 886, 886, 887, 978, 1156, 1179, 1184, 1199, 1217, 1236, 1245, 1256, 1273, 1358], "ζ = 1/4*": [49, 58, 59, 67, 71, 85, 98, 115, 147, 151, 164, 177, 196, 214, 218, 228, 230, 282, 300, 318, 323, 337, 360, 385, 388, 413, 415, 417, 431, 433, 456, 456, 473, 492, 492, 503, 503, 514, 523, 534, 559, 582, 615, 635, 695, 706, 709, 729, 778, 779, 792, 809, 823, 846, 851, 853, 886, 892, 896, 901, 921, 967, 1155, 1176, 1184, 1188, 1217, 1231, 1240, 1243, 1307, 1343], "ζ = 1/2": [55, 58, 67, 72, 77, 80, 139, 145, 152, 166, 170, 191, 199, 220, 242, 252, 265, 280, 316, 329, 333, 344, 363, 369, 372, 407, 408, 411, 417, 447, 451, 453, 469, 476, 478, 510, 520, 520, 521, 560, 567, 569, 581, 600, 685, 690, 698, 725, 775, 776, 810, 810, 814, 840, 851, 854, 900, 904, 909, 915, 927, 959, 1153, 1173, 1181, 1184, 1218, 1229, 1232, 1243, 1324, 1334]}, "(0, 0, ζ)": {"ζ = 0": [0, 0, 0, 47, 48, 69, 91, 92, 97, 123, 125, 173, 198, 199, 222, 222, 249, 256, 284, 301, 322, 343, 372, 390, 398, 413, 417, 433, 439, 449, 454, 463, 468, 473, 485, 491, 493, 508, 529, 538, 555, 590, 634, 643, 712, 721, 731, 743, 763, 792, 794, 807, 837, 846, 858, 866, 868, 871, 882, 886, 918, 945, 1156, 1179, 1199, 1200, 1213, 1217, 1256, 1262, 1273, 1323], "ζ = 1/4*": [42, 47, 66, 67, 75, 84, 103, 117, 155, 166, 176, 176, 178, 208, 212, 222, 230, 270, 296, 309, 319, 321, 363, 383, 388, 405, 409, 414, 427, 440, 453, 459, 478, 482, 486, 490, 508, 527, 531, 533, 561, 580, 619, 620, 705, 708, 720, 726, 783, 800, 804, 814, 831, 847, 852, 862, 878, 884, 899, 905, 927, 949, 1154, 1167, 1204, 1204, 1214, 1217, 1258, 1258, 1268, 1292], "ζ = 1/2": [48, 48, 74, 74, 78, 78, 151, 151, 168, 168, 185, 185, 208, 208, 228, 228, 236, 236, 333, 333, 340, 340, 366, 366, 368, 368, 401, 401, 414, 414, 455, 455, 475, 475, 492, 492, 532, 532, 549, 549, 570, 570, 572, 572, 706, 706, 724, 724, 790, 790, 816, 816, 833, 833, 858, 858, 890, 890, 918, 918, 947, 947, 1155, 1155, 1211, 1211, 1213, 1213, 1260, 1260, 1262, 1262]}}, "density_of_states": {"bin_width_cm-1": 100, "percent_of_modes": [9, 8, 9, 9, 15, 8, 5, 6, 11, 5, 0, 5, 8, 1]}, "mean_frequency_cm-1": 579, "mean_frequency_by_element_cm-1": {"In": 68, "P": 573, "N": 655}, "debye_temperature_of_the_mean_frequency_K": 1111, "widest_gap_cm-1": 173, "branch_groups": [{"branches": 48, "range_cm-1": [0, 744], "kinetic_energy_percent": {"N": 52, "P": 35, "In": 12}}, {"branches": 14, "range_cm-1": [763, 978], "kinetic_energy_percent": {"N": 63, "P": 37}}, {"branches": 10, "range_cm-1": [1151, 1358], "kinetic_energy_percent": {"N": 82, "P": 18}}], "zero_point_energy_meV_per_atom": 107.7, "vibrational_free_energy_meV_per_atom": {"50 K": 107, "100 K": 106, "200 K": 100, "298 K": 88, "600 K": 25, "1000 K": -107}, "vibrational_entropy_J_per_K_mol_atoms": {"50 K": 1.3, "100 K": 3.6, "200 K": 8.7, "298 K": 13.6, "600 K": 26.0, "1000 K": 37.2}, "isochoric_heat_capacity_J_per_K_mol_atoms": {"50 K": 2.2, "100 K": 4.9, "200 K": 10.3, "298 K": 14.3, "600 K": 20.6, "1000 K": 23.1}, "isochoric_specific_heat_at_298_K_J_per_g_K": 0.509, "mean_on_site_force_constant_N_per_m": {"In": 39, "P": 761, "N": 461}, "rms_displacement_along_one_axis_at_298_K_Å": {"In": 0.127, "P": 0.054, "N": 0.072}, "rms_displacement_along_one_axis_at_0_K_Å": {"In": 0.048, "P": 0.037, "N": 0.052}, "rms_displacement_by_axis_at_298_K_Å": {"In": {"a": 0.102, "b": 0.148, "c": 0.127}, "P": {"a": 0.054, "b": 0.055, "c": 0.053}, "N": {"a": 0.069, "b": 0.076, "c": 0.071}}}, "ground_state": {"method": "r²SCAN", "program": "dft", "energy_above_hull_meV_per_atom": 61, "magnetic_order": "none"}, "notes_on_the_results": {"notes": ["The zone's boundary is listed only where a wave doubles the cell. The softest mode there has 96% of its kinetic energy on In. In moves furthest."]}, "run_times": {"this_property": ["r²SCAN single point (24 atoms, 64 k-points): 24 s on 4 vCPUs (AMD EPYC).", "r²SCAN single point, 243 runs: from 6 s (24 atoms, 64 k-points) to 1.8 min (96 atoms, 16 k-points) on 16 vCPUs, summing to 2.0 h.", "r²SCAN DFPT permittivity and Born charges with their ground state (24 atoms, 32 k-points, further k-points of its own for the field's response): 20 s on 16 vCPUs (AMD EPYC).", "phonopy, phonon spectrum and thermal properties from given force constants (24 atoms): 5 s on 4 vCPUs (AMD EPYC).", "phonopy, phonon density of states from given force constants (24 atoms): 3 s on 4 vCPUs (AMD EPYC).", "phonopy, phonon dispersion from given force constants (24 atoms): 2 s on 4 vCPUs (AMD EPYC).", "Together these used 32 vCPU-hours."]}}